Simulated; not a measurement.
{"step": "ScCl2* → ScCl* + Cl*", "face": "ScSi(010)", "about": "Part of a network of reactions for the thermal atomic layer deposition of ScSi on itself. The slab was cut from the crystal at rev-vdW-DF2's lattice (a = 3.975, b = 9.870, c = 3.658 Å), and is 7.6 Å thick, with its lowest 50% of atoms held and Sc and Si outermost. In rev-vdW-DF2 it had the lowest surface energy of 26 endings of 9 low-index faces that aren't polar, each in its smallest cell, at chemical potentials midway between those of the film's equilibria with its two neighbouring solids. In rev-vdW-DF2's tests of this slab with Cl, CO and an adatom, a finer k-mesh than the energies' moved an energy of adsorption by up to 0.01 eV (0.6%), a wider cell (where the site was the same) by 0.007 eV (0.3%), and more held layers by 0.02 eV (1.1%), where the percentages are of those energies' mean size. Its low work function can bring the program's warning of density in the vacuum, but 7.5 Å more vacuum moved the energies of HN(CH₃)₂, CH₃ and Br by at most 0.001 eV (0.1% of their binding).", "method": "Plane-wave PAW DFT in our DFT code. rev-vdW-DF2 made the structures and vibrations, from starts that learned potentials proposed, and r²SCAN+rVV10, optB88-vdW and RPBE are single points on those structures. optB88-vdW is close kin to rev-vdW-DF2, so their agreement shows little, and RPBE has no dispersion, so it binds large fragments too weakly. A star marks what is adsorbed. Each fragment is alone in its cell on a clean face, where a film that grows is crowded and rough. Energies are electronic, with no zero-point energy unless they say so. The slab is Sc32Si32, with its lowest 32 atoms held, in a cell of 1.16 nm² by 22.5 Å, with a dipole correction. Its k-mesh is 2×2 shifted for structures and 3×3 for energies, which are extrapolated from a Gaussian smearing of 0.2 eV. Each energy had a search for lower electronic states. rev-vdW-DF2's also tested for a magnet, and the other methods have spin only where it found one. Wavenumbers are with the slab held still, so by the reduced mass the stretch of a bond to one of its atoms is too low, by up to about half where that atom is much the lighter. Reactants and products are each at their lowest found, and apart, from runs that aren't among those timed here. Atoms count as bonded within 1.22 times the sum of their covalent radii plus 0.1 Å, and hollows of different stacking aren't told apart.", "search": "The learned potential PET-MAD began 18 scans and 40 guesses with the bonds half made, and refined the lowest, which it also tried at 24 other places. Another learned potential climbed from 32 copies of the lowest tops. DFT tried 2 of the lowest paths, and a lower one may exist. Moves between sites and conformers are taken to be faster than the step. One calculator jumped between all these structures, which is the likely cause of any warning on its trajectory's energy.", "known_errors": ["Against 15 barriers of small molecules on Ru, Rh, Ir and NiAl, derived from measurements (three are those of functionals that match molecular beams, one of them RPBE), the mean absolute error was 0.41 eV (46% of the mean size) in rev-vdW-DF2, 0.50 (55%) in r²SCAN+rVV10, 0.35 (39%) in optB88-vdW and 0.16 (18%) in RPBE. On average rev-vdW-DF2 put the 7 from the gas 0.56 eV (77%) too low, the 5 splittings on the surface 0.29 eV (31%) too low and the 3 recombinations 0.28 eV (22%) too high. In rev-vdW-DF2, 29 differences between them of over 0.2 eV (0.87 on average) were 58% off, and 86% had the right sign. So rev-vdW-DF2 missed our pass mark (0.2 eV and 25%, with differences under 50% off and 85% right in sign). RPBE met it. Trends between faces are barely tested. No measured case had a halogen, a precursor or a large ligand, or was on Mo or a silicide.", "In all 26 whole reactions that were checked against tabulated enthalpies (of metal halides, carbonyls and RuO₄), all four methods put the way from the gaseous precursor to the film too far uphill, by a mean 1.6 to 1.9 eV a molecule (47% to 57% of the mean size). Their spread doesn't show this error, and how it's shared among the steps is unknown.", "A random 162 steps were searched again on PET-MAD alone, about three times as hard and from another seed. In rev-vdW-DF2 its top was over 0.1 eV lower (about 14% of a typical barrier) in 24, and that much higher in 11. Only 10 of the lower ones were converged saddles that lead to the products, and those were at most 0.5 eV lower.", "As a test of the program alone, VASP made r²SCAN+rVV10 single points on the same structures for 1099 steps of smaller fragments without spin. Its barriers differed from our DFT code's by a mean 0.004 eV (0.6% of their mean size), and by at most 0.03."], "outcome": "In DFT a rough band between a minimum of the reactants and one of the products showed no saddle above both, so the top is the highest minimum on it.", "top_above_the_reactants_eV": {"rev-vdW-DF2": 0.93, "r²SCAN+rVV10": 0.99, "optB88-vdW": 0.93, "RPBE": 0.93, "range": "0.06 eV, 6% of their mean size (0.06 eV without RPBE)"}, "reaction_energy_eV": {"rev-vdW-DF2": 0.8, "r²SCAN+rVV10": 0.85, "optB88-vdW": 0.8, "RPBE": 0.77, "range": "0.08 eV, 10% of their mean size (0.05 eV without RPBE)", "signs": "agree"}, "rates": {"about": "By transition-state theory, at kT/h over the highest in free energy of the top and the two sides, with no tunnelling, diffusion or count of equivalent paths. Where two fragments meet, a constant is per site, and is to be multiplied by both coverages. The adsorbate's atoms vibrate harmonically on a rigid slab, with imaginary modes and those under 50 cm⁻¹ raised to that, which understates the entropy of what is loosely bound.", "°C": [200, 300, 400], "forward": {"rev-vdW-DF2_zero_point_change_to_the_top_eV": -0.01, "rev-vdW-DF2_prefactor_over_the_top_at_300_°C_per_s": "1.8e+13", "log10_rate_constant_per_s": {"rev-vdW-DF2": [3.4, 5.2, 6.4], "r²SCAN+rVV10": [2.7, 4.7, 6.0], "optB88-vdW": [3.4, 5.2, 6.4], "RPBE": [3.3, 5.1, 6.4], "range": [0.7, 0.5, 0.4], "range_without_RPBE": [0.7, 0.5, 0.4]}}, "backward": {"rev-vdW-DF2_zero_point_change_to_the_top_eV": 0.0, "rev-vdW-DF2_prefactor_over_the_top_at_300_°C_per_s": "1.8e+13", "log10_rate_constant_per_s": {"rev-vdW-DF2": [11.8, 12.1, 12.4], "r²SCAN+rVV10": [11.8, 12.1, 12.3], "optB88-vdW": [11.8, 12.1, 12.4], "RPBE": [11.5, 11.8, 12.1], "range": [0.3, 0.3, 0.3], "range_without_RPBE": [0.0, 0.0, 0.1]}}}, "in_rev-vdW-DF2": {"apart": {"ScCl2*": "Sc to 4 Sc and 1 Si; Cl to 1 Sc (×2)", "ScCl*": "Sc to 4 Sc and 1 Si; Cl to 1 Sc", "Cl*": "Cl to 2 Sc"}, "along_the_path": {"before": {"eV_against_the_top_on_the_structures_mesh": -0.9, "parting_Sc1–Cl2_Å": 2.46, "bonded": "Sc to 4 Sc and 1 Si; Cl to 1 Sc (×2)"}, "top": {"eV_against_the_top_on_the_structures_mesh": 0.0, "parting_Sc1–Cl2_Å": 4.06, "bonded": "Sc to 4 Sc and 1 Si; Cl to 2 Sc; Cl to 1 Sc"}, "after": {"eV_against_the_top_on_the_structures_mesh": 0.0, "parting_Sc1–Cl2_Å": 4.06, "bonded": "Sc to 4 Sc and 1 Si; Cl to 2 Sc; Cl to 1 Sc"}}, "at_the_top": {"bonds_to_the_slab_Å": {"Sc1–Si(s)": [2.59], "Sc1–Sc(s)": [3.29, 3.34, 3.39, 3.46], "Cl2–Sc(s)": [2.63, 2.64], "Cl3–Sc(s)": [2.57]}, "own_bonds_Å": {"Sc1–Cl3": 2.43}, "bader_charge_e": -0.73, "bader_charges_e": {"Sc1": 0.83, "Cl2": -0.79, "Cl3": -0.77}, "work_function_eV": {"clean": 2.93, "with_it": 3.49}, "d_band_centre_of_the_bonded_atoms_when_clean_eV": 1.38, "moment_of_the_cell_μB": 1.54, "largest_move_of_a_slab_atom_Å": 0.25, "wavenumbers_cm-1": "50 61 74 80 95 163 195 203 300", "structure_Å": "Sc1 0.00 0.00 2.12; Cl2 3.88 1.18 2.19; Cl3 -2.36 -0.21 2.68; Si(s) 0.03 -0.12 -0.46; Sc(s) 2.76 -0.07 0.16; Sc(s) -2.67 -0.17 0.12; Sc(s) 0.25 -2.77 0.08; Sc(s) -0.24 2.54 0.04; Sc(s) 5.06 2.43 0.19"}}, "notes": ["Another path has a saddle in rev-vdW-DF2, at +0.40 eV from this top."], "run_times": ["a search for a fragment's poses with the learned potential PET-MAD (67 atoms): 382 s on 16 vCPUs (Intel Xeon).", "a search for a step's saddles with the learned potential PET-MAD (67 atoms): 330 s on 16 vCPUs (AMD EPYC).", "rev-vdW-DF2 search for a saddle and its ends in our DFT code, with the learned potential PET-MAD choosing the steps (67 atoms): 1,938 s on 16 vCPUs (AMD EPYC).", "rev-vdW-DF2 relaxation of a slab in our DFT code (64 atoms): 66 s on 16 vCPUs (Intel Xeon).", "rev-vdW-DF2 single point on a slab in our DFT code, with a search for lower electronic states, 3 runs (64 to 67 atoms): 38 to 1,000 s each on 16 vCPUs (AMD EPYC, Intel Xeon).", "r²SCAN+rVV10 single point on a slab in our DFT code, with a search for lower electronic states, 2 runs (64 to 67 atoms): 267 to 308 s each on 16 vCPUs (AMD EPYC, Intel Xeon).", "optB88-vdW single point on a slab in our DFT code, with a search for lower electronic states, 2 runs (64 to 67 atoms): 47 to 751 s each on 16 vCPUs (AMD EPYC, Intel Xeon).", "RPBE single point on a slab in our DFT code, with a search for lower electronic states, 2 runs (64 to 67 atoms): 60 to 731 s each on 16 vCPUs (Intel Xeon).", "searches for saddles and their ends with a learned potential, and not DFT (67 atoms): 13 s on one shared H100.", "rev-vdW-DF2 force constants of an adsorbate by finite differences in our DFT code (67 atoms): 389 s on 16 vCPUs (AMD EPYC)."]}